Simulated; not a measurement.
{"formula": "TaNb2W", "space_group": "P4/mmm", "property": "Bader charges", "method": {"name": "r²SCAN, with Bader's analysis of the density", "program": "our DFT code", "known_error": "In our tests on over 100 crystals, our DFT code's and VASP's mean charges of an element differed by 0.01 e in the median, and by about 0.3 e at most, in perchlorates, where our DFT code's match a calculation with all the electrons."}, "notes": ["A Bader charge is not an oxidation state: in a salt it's usually smaller, and in an alloy it also counts how the atoms share the space.", "Our own script averages the atoms' charges, and gives any maximum of the density on a bond between two like atoms of a non-metal or metalloid to those atoms.", "Electrons between the atoms, as in an electride, count as an atom's unless the density has a maximum there.", "The values leave out spin–orbit coupling."], "caution": "The crystal's structure or ground state is in some doubt; see the notes after the results.", "values": {"mean_charges_e": {"Ta": -0.06, "Nb": 0.4, "W": -0.75}, "mean_basin_volumes_Å3": {"Ta": 18.5, "Nb": 15.7, "W": 19.8}}, "structure": {"cell": {"a": 3.255, "c": 6.571}, "sites": [["Ta", "1a", 0, 0, 0], ["Nb", "2h", 0.5, 0.5, 0.2583], ["W", "1b", 0, 0, 0.5]], "relaxed_in": "r²SCAN", "starting_structure": "a calculated one from the Alexandria database"}, "ground_state": {"method": "r²SCAN", "program": "our DFT code", "energy_above_hull_meV_per_atom": 41, "magnetic_order": "none"}, "repeats": [{"of": "Bader's analysis", "report": ["The program critic2 divided VASP's r²SCAN density of our DFT code's structure among the atoms by Bader's method.", "Bader charges, in e, as each element's mean: Ta −0.08, Nb +0.40 and W −0.72."]}], "notes_on_the_results": {"notes": ["The remaining notes are on the crystal's structure and ground state.", "Another structure of this formula, one from OQMD in space group F-43m, lies 21 meV per atom below the crystal."]}, "run_times": {"this_property": ["Our DFT code, r²SCAN single point with Bader charges (4 atoms, 2,800 k-points): 26 s on 4 vCPUs (Intel Xeon)."]}}